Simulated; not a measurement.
{"formula": "Ni8Al", "space_group": "I4/mmm", "property": "plasma frequency and Fermi velocity", "method": {"name": "r²SCAN", "program": "The DFT code and BoltzTraP2 26.3.1", "known_error": "In our tests on 28 metals, its plasma frequencies missed the measured ones by 13% in the median and were mostly too high, most of all in the magnets Fe and FeSn, at 1.7 and 2.6 times the measured."}, "notes": ["BoltzTraP2 interpolated the bands from 210 irreducible k-points. The sums over the Fermi surface are at 300 K, without spin–orbit coupling. The plasma frequency is Drude's, unscreened. All electrons are taken to have one mean free path λ, which isn't calculated. Correlations that make electrons heavier are left out.", "These are the figures of the magnetic order that is given, and can change much with that order.", "The remaining notes are on the crystal's structure and ground state.", "r²SCAN can give a metal moments that are too large, or that the real one lacks, and can choose the wrong order."], "structure": {"cell": {"a": 7.411, "c": 3.506}, "sites": [["Ni", "8h", 0.3322, 0.3322, 0], ["Ni", "8i", 0.3348, 0, 0], ["Al", "2a", 0, 0, 0]], "relaxed_in": "r²SCAN", "starting_structure": "a calculated one from the Alexandria database"}, "values": {"plasma_frequency_eV": 5.4, "rms_fermi_velocity_1e5_m_per_s": 3.77, "resistivity_times_mean_free_path_1e-16_ohm_m2": 7.95, "lowest_plasma_frequency_eV": 5.39, "highest_plasma_frequency_eV": 5.4, "resistivity_times_mean_free_path_along_best_axis_1e-16_ohm_m2": 7.57, "resistivity_times_mean_free_path_along_worst_axis_1e-16_ohm_m2": 8.15, "spin_polarisation_of_current_percent": 51}, "ground_state": {"method": "r²SCAN", "program": "dft", "energy_above_hull_meV_per_atom": 24, "magnetic_order": "ferromagnetic"}, "notes_on_the_results": {"notes": ["The plasma frequency is 5.40 eV in the ab plane and 5.39 along c, with a root mean square of 5.40.", "The resistivity times λ is 8.15 × 10⁻¹⁶ Ω m² in the ab plane and 7.57 along c, with a harmonic mean of 7.95.", "The mean plasma frequency is 4.69 eV for the majority spin and 2.68 eV for the minority spin, which add in squares. In these sums the two spins have 0.18 and 0.66 states per eV and atom, with root-mean-square velocities of 7.15 and 2.10 × 10⁵ m/s. With one relaxation time, the current's spin polarisation is 51%, in favour of the majority spin."]}, "run_times": {"this_property": ["r²SCAN single point with band energies, 3 runs (9 atoms, 1,029 k-points, spin-polarised): from 14 s (bands at 110 k-points) to 25 s (bands at 320 k-points) on 16 vCPUs (AMD EPYC), summing to 54 s.", "BoltzTraP2, band interpolation and Boltzmann transport, 2 runs (9 atoms, 17 bands): 21 s (110 irreducible k-points) and 21 s (210 irreducible k-points) on 4 vCPUs (AMD EPYC).", "Together these used 17 vCPU-minutes."]}}